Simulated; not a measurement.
{"formula": "BaCuIn2Ge", "space_group": "I4mm", "property": "phonon-limited electrical resistivity", "method": {"name": "Harmonic phonons and their coupling to the electrons by linear response in r²SCAN, without spin–orbit coupling, and then the Boltzmann equation, whose result our own script scales to the converged plasma energy", "program": "dft", "known_error": "In our tests it gave 0.35 to 1.6 times the measured resistivities of 37 compounds, and typically 0.85 times."}, "notes": ["The mesh of phonons stands for a supercell 11 Å wide. The electrons' smearing of 0.4 eV, with which the phonons were calculated, can hide a weak charge-density wave. For the sums over the Fermi surface, the phonons and their coupling were interpolated onto a much denser mesh.", "The resistivity that is given without an axis is the inverse of the conductivity's mean over directions, the mean free path is a mean too, and the plasma energy a root mean square.", "In our tests on 20 superconductors, λ in r²SCAN was typically 1.5 times the value inferred from experiment."], "caution": "Some of these results are doubtful; see the notes after them.", "values": {"resistivity_300K_microohm_cm": 21, "resistivity_by_axis_300K_microohm_cm": {"a": 16, "c": 63}, "resistivity_rise_300K_percent_per_K": 0.35, "resistivity_77K_microohm_cm": 4.0, "resistivity_of_8nm_wire_along_best_of_three_axes_300K_microohm_cm": 33, "current_weighted_mean_free_path_300K_nm": 11, "drude_lifetime_300K_fs": 13, "electronic_thermal_conductivity_by_wiedemann_franz_300K_W_per_m_K": 35, "plasma_energy_eV": 4.2, "plasma_energy_by_axis_eV": {"a": 4.9, "c": 2.5}, "root_mean_square_fermi_speed_1e6_m_per_s": 0.75, "states_of_both_spins_at_fermi_level_per_eV_per_atom": 0.3, "electron_phonon_coupling_lambda": 0.34, "transport_electron_phonon_coupling": 0.32, "phonon_energy_below_which_half_of_the_transport_coupling_lies_meV": 12, "phonon_energy_below_which_half_of_the_resistivity_at_77K_lies_meV": 11}, "structure": {"cell": {"a": 4.602, "c": 11.516}, "sites": [["Ba", "2a", 0, 0, 0], ["Cu", "2a", 0, 0, 0.3775], ["In", "4b", 0, 0.5, 0.2528], ["Ge", "2a", 0, 0, 0.5925]], "relaxed_in": "r²SCAN", "starting_structure": "a guess, made by putting other elements into another crystal's structure, and relaxing or resizing it with learned potentials"}, "ground_state": {"method": "r²SCAN", "program": "dft", "energy_above_hull_meV_per_atom": 7, "magnetic_order": "none"}, "notes_on_the_results": {"notes": ["In μΩ cm, the resistivity is 1207 times the transport coupling, λ_tr, over the square of the plasma energy in eV, times 0.98 for how fully 300 K excites the phonons, and times 0.97 for the rest: the current favours the states that scatter least, and the bands change within kT of the Fermi level. The rise with temperature and the value at 77 K are by Ziman's formula, which at 77 K lay 10 to 80% above the full Boltzmann equation in our tests.", "The wire is a square one along a, the best of three directions at right angles, whose walls scatter every electron diffusely. Wires in other directions may differ: in our two tests on cubic metals, they gave up to 7% more in NiAl, and about twice as much in ReO₃.", "The mean free path isn't scaled to the converged plasma energy, and its convergence with the mesh for the Fermi surface wasn't checked. With an eighth of the points on the mesh for the Fermi surface, the resistivity comes out within 1%, and the wire's differs by 1%. The full mesh's density of states is within 3% of the converged one. The phonons' own mesh wasn't refined. The phonons were calculated directly at none of the wavevectors that would double the primitive cell, so an instability there could be missed."]}, "run_times": {"this_property": ["r²SCAN single point, 2 runs (5 atoms): 8 s (75 k-points) and 31 s (864 k-points) on 4 vCPUs (Intel Xeon).", "r²SCAN relaxation (5 atoms, 400 k-points, 4 steps): 28 s on 4 vCPUs (Intel Xeon).", "r²SCAN DFPT electron–phonon coupling with its ground state, Boltzmann resistivity and Eliashberg equations (5 atoms, 243 k-points, 9-point q-mesh, 4,608-point fine k- and q-mesh): 2.1 h on 16 vCPUs (Intel Xeon).", "Together these used 34 vCPU-hours."]}}